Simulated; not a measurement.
{"formula": "Ca3Ce2TiAs6", "space_group": "C2/m", "property": "Bader charges", "method": {"name": "r²SCAN, with Bader's analysis of the density", "program": "our DFT code", "known_error": "In our tests on over 100 crystals, our DFT code's and VASP's mean charges of an element differed by 0.01 e in the median, and by about 0.3 e at most, in perchlorates, where our DFT code's match a calculation with all the electrons."}, "notes": ["A Bader charge is not an oxidation state: in a salt it's usually smaller, and in an alloy it also counts how the atoms share the space.", "Our own script averages the atoms' charges, and gives any maximum of the density on a bond between two like atoms of a non-metal or metalloid to those atoms.", "The remaining notes are on the crystal's structure and ground state.", "r²SCAN leaves the 4f electron of trivalent Ce at the Fermi level, which can make an insulator a metal. A partly filled 4f shell has several states in r²SCAN, and a calculation can end in one that is up to 0.1 eV per atom above the lowest."], "caution": "The crystal's structure or ground state is in some doubt; see the notes after the results.", "structure": {"cell": {"a": 7.117, "b": 12.336, "c": 7.197, "beta": 109.41}, "sites": [["Ca", "2a", 0, 0, 0], ["Ca", "4g", 0, 0.3297, 0], ["Ce", "4h", 0, 0.1661, 0.5], ["Ti", "2d", 0, 0.5, 0.5], ["As", "4i", 0.2642, 0, 0.727], ["As", "8j", 0.2319, 0.3434, 0.7267]], "relaxed_in": "r²SCAN", "starting_structure": "a calculated one from the Alexandria database"}, "values": {"mean_charges_e": {"Ca": 1.43, "Ce": 1.64, "Ti": 1.6, "As": -1.53}, "mean_basin_volumes_Å3": {"Ca": 14.2, "Ce": 20.1, "Ti": 11.4, "As": 33.9}}, "ground_state": {"method": "r²SCAN", "program": "our DFT code", "energy_above_hull_meV_per_atom": 39, "magnetic_order": "none"}, "notes_on_the_results": {"notes": ["The remaining notes are on the crystal's structure and ground state.", "In r²SCAN, a gap as narrow as this crystal's is often half the real one, or less.", "Its Ce comes out tetravalent, with no moment, which is doubtful in a compound without N, O, F or Cl: in our tests Ce was trivalent in all 30 such compounds that had a gap and a measured structure, though most of their formulas ask for that. So the real crystal, if it exists, may have moments on Ce, and then a narrower gap or none, whatever the method's usual error."]}, "run_times": {"this_property": ["Our DFT code, r²SCAN single point with Bader charges (12 atoms, 135 k-points): 1.7 min on 4 vCPUs (Intel Xeon)."]}}